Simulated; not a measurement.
{"series": "A molecule breaks one of a surface atom's bonds (the etchant: Br₂; the proton's relay: none; the surface: Si(100)-(2×1), with one F on each dimer atom; the site: 1; the atom's end groups at first: F; the kind of bond: one to the solid; the earlier steps' gas: F₂)", "what_changes": "the number of earlier steps on that atom", "about": "These values are gathered from the members' own records, and the series may have further members that aren't given here. A pair of members is compared in the methods that have both. The methods disagree on it if two put it in opposite orders, each by more than any stated margin, and it's otherwise too close to tell if one is within that margin. Signs are counted likewise. A percentage is null where the mean size is within the margin. Agreement between methods doesn't show that they're right.", "quantities": [{"quantity": "the barrier from the lowest earlier minimum on the surface to the saddle, in eV", "methods_and_checks": [{"for": ["0, (*Si)₂(*SiF)SiF, bond to *SiF (a dimer bond)", "1, (*Si)₂SiF₂, bond to *Si (a back bond)"], "about": "Plane-wave PAW DFT on slabs in VASP 6.6.1, with no zero-point terms. A learned potential proposed the structures, r²SCAN+rVV10 converged them, and any other method is a single point on those. Where 17 saddles from the same search were set against experiments, mostly for small molecules on silicon and metals, r²SCAN+rVV10's energy from the gas was off by 0.38 eV on average (70% of their mean size), and too low in 16. Against seven measured activation energies of eliminations from silanes, halodisilanes and germanes in the gas, r²SCAN+rVV10 with zero-point terms was off by 0.18 eV on average (8%), and missed our mark on the changes between like reactions (0.28 eV off, or about 100% of their mean size). On those molecules ωB97M-V (7%) and CCSD(T) (5%) met our marks. The highest step of one atom's removal didn't predict the measured activation energies of eight whole etches of Si and SiO₂, and missed our mark. Three of those, all by halogens or their atoms, had a stage for which no path to a stable product was found, and the other five were off by 0.8 eV on average (about 80%). These checks, and any counts of repeated searches, are from calculations in our DFT code, another code. The quickest 26 of 28 steps that were searched afresh in both codes had the same sort of outcome, though in one a search found only a part of the path. Their r²SCAN+rVV10 barriers and other energies differed by a mean 0.018 eV (under 2%), and by at most 0.05 eV but for two reaction energies (0.13 and 0.28 eV), whose searches probably found different products. The other 2 weren't compared. RPBE has no dispersion term, so can put a state that dispersion binds, as it does a large adsorbed molecule, far too high. The methods' agreement is therefore also counted without it. A value “on a cluster” is a hybrid's on the slab, corrected to the named method on a cluster that is cut from it, and so isn't independent of that hybrid's."}, {"for": ["2, (*Si)SiF₃, bond to *Si (a back bond)"], "about": "Plane-wave PAW DFT on slabs in VASP 6.6.1, with no zero-point terms. A learned potential proposed the structures, r²SCAN+rVV10 converged them, and any other method is a single point on those. Where 17 saddles from the same search were set against experiments, mostly for small molecules on silicon and metals, r²SCAN+rVV10's energy from the gas was off by 0.38 eV on average (70% of their mean size), and too low in 16. Against seven measured activation energies of eliminations from silanes, halodisilanes and germanes in the gas, r²SCAN+rVV10 with zero-point terms was off by 0.18 eV on average (8%), and missed our mark on the changes between like reactions (0.28 eV off, or about 100% of their mean size). On those molecules ωB97M-V (7%) and CCSD(T) (5%) met our marks. The highest step of one atom's removal didn't predict the measured activation energies of eight whole etches of Si and SiO₂, and missed our mark. Three of those, all by halogens or their atoms, had a stage for which no path to a stable product was found, and the other five were off by 0.8 eV on average (about 80%). These checks, and any counts of repeated searches, are from calculations in our DFT code, another code. The quickest 26 of 28 steps that were searched afresh in both codes had the same sort of outcome, though in one a search found only a part of the path. Their r²SCAN+rVV10 barriers and other energies differed by a mean 0.018 eV (under 2%), and by at most 0.05 eV but for two reaction energies (0.13 and 0.28 eV), whose searches probably found different products. The other 2 weren't compared. RPBE has no dispersion term, so can put a state that dispersion binds, as it does a large adsorbed molecule, far too high. The methods' agreement is therefore also counted without it."}], "members": [{"member": "0, (*Si)₂(*SiF)SiF, bond to *SiF (a dimer bond)", "note": "Its own record lists a doubt. A search for the etchant's first reaction there has a record of its own. Its molecule's second half binds only later, and may well land elsewhere.", "r²SCAN+rVV10": 0.33, "HSE06-D3(BJ)": 0.44, "rev-vdW-DF2": 0.23, "RPBE": 0.52, "ωB97M-V on a cluster": 0.69}, {"member": "1, (*Si)₂SiF₂, bond to *Si (a back bond)", "note": "Its own record lists a doubt.", "r²SCAN+rVV10": 0.64, "HSE06-D3(BJ)": 0.85, "rev-vdW-DF2": 0.52, "RPBE": 0.81, "ωB97M-V on a cluster": 1.3}, {"member": "2, (*Si)SiF₃, bond to *Si (a back bond)", "note": "No path was found. A search for the etchant's first reaction there has a record of its own. Earlier steps left its group in a pit, and the value includes the relief of any strain there."}], "agreement": {"margin": 0.03, "all methods but RPBE and ωB97M-V on a cluster": {"on_each_member's_sign": {"agree": 2, "disagree": 0}, "on_each_pair's_order": {"agree": 1, "disagree": 0}}, "all methods": {"on_each_member's_sign": {"agree": 2, "disagree": 0}, "on_each_pair's_order": {"agree": 1, "disagree": 0}}, "HSE06-D3(BJ) against r²SCAN+rVV10": {"on_each_member's_sign": {"agree": 2, "disagree": 0}, "on_each_pair's_order": {"agree": 1, "disagree": 0}, "mean_difference": 0.16, "mean_absolute_difference_as_percent_of_the_mean_size": 33.0, "mean_absolute_difference_in_changes_between_members_as_percent_of_their_mean_size": 32.3}, "rev-vdW-DF2 against r²SCAN+rVV10": {"on_each_member's_sign": {"agree": 2, "disagree": 0}, "on_each_pair's_order": {"agree": 1, "disagree": 0}, "mean_difference": -0.11, "mean_absolute_difference_as_percent_of_the_mean_size": 22.7, "mean_absolute_difference_in_changes_between_members_as_percent_of_their_mean_size": 6.5}, "RPBE against r²SCAN+rVV10": {"on_each_member's_sign": {"agree": 2, "disagree": 0}, "on_each_pair's_order": {"agree": 1, "disagree": 0}, "mean_difference": 0.18, "mean_absolute_difference_as_percent_of_the_mean_size": 37.1, "mean_absolute_difference_in_changes_between_members_as_percent_of_their_mean_size": 6.5}, "ωB97M-V on a cluster against r²SCAN+rVV10": {"on_each_member's_sign": {"agree": 2, "disagree": 0}, "on_each_pair's_order": {"agree": 1, "disagree": 0}, "mean_difference": 0.51, "mean_absolute_difference_as_percent_of_the_mean_size": 105.2, "mean_absolute_difference_in_changes_between_members_as_percent_of_their_mean_size": 96.8}}}, {"quantity": "the largest rise on the whole way from the reactants to the products, any desorption included, in eV", "methods_and_checks": [{"for": ["0, (*Si)₂(*SiF)SiF, bond to *SiF (a dimer bond)", "1, (*Si)₂SiF₂, bond to *Si (a back bond)"], "about": "Plane-wave PAW DFT on slabs in VASP 6.6.1, with no zero-point terms. A learned potential proposed the structures, r²SCAN+rVV10 converged them, and any other method is a single point on those. Where 17 saddles from the same search were set against experiments, mostly for small molecules on silicon and metals, r²SCAN+rVV10's energy from the gas was off by 0.38 eV on average (70% of their mean size), and too low in 16. Against seven measured activation energies of eliminations from silanes, halodisilanes and germanes in the gas, r²SCAN+rVV10 with zero-point terms was off by 0.18 eV on average (8%), and missed our mark on the changes between like reactions (0.28 eV off, or about 100% of their mean size). On those molecules ωB97M-V (7%) and CCSD(T) (5%) met our marks. The highest step of one atom's removal didn't predict the measured activation energies of eight whole etches of Si and SiO₂, and missed our mark. Three of those, all by halogens or their atoms, had a stage for which no path to a stable product was found, and the other five were off by 0.8 eV on average (about 80%). These checks, and any counts of repeated searches, are from calculations in our DFT code, another code. The quickest 26 of 28 steps that were searched afresh in both codes had the same sort of outcome, though in one a search found only a part of the path. Their r²SCAN+rVV10 barriers and other energies differed by a mean 0.018 eV (under 2%), and by at most 0.05 eV but for two reaction energies (0.13 and 0.28 eV), whose searches probably found different products. The other 2 weren't compared. RPBE has no dispersion term, so can put a state that dispersion binds, as it does a large adsorbed molecule, far too high. The methods' agreement is therefore also counted without it. A value “on a cluster” is a hybrid's on the slab, corrected to the named method on a cluster that is cut from it, and so isn't independent of that hybrid's."}, {"for": ["2, (*Si)SiF₃, bond to *Si (a back bond)"], "about": "Plane-wave PAW DFT on slabs in VASP 6.6.1, with no zero-point terms. A learned potential proposed the structures, r²SCAN+rVV10 converged them, and any other method is a single point on those. Where 17 saddles from the same search were set against experiments, mostly for small molecules on silicon and metals, r²SCAN+rVV10's energy from the gas was off by 0.38 eV on average (70% of their mean size), and too low in 16. Against seven measured activation energies of eliminations from silanes, halodisilanes and germanes in the gas, r²SCAN+rVV10 with zero-point terms was off by 0.18 eV on average (8%), and missed our mark on the changes between like reactions (0.28 eV off, or about 100% of their mean size). On those molecules ωB97M-V (7%) and CCSD(T) (5%) met our marks. The highest step of one atom's removal didn't predict the measured activation energies of eight whole etches of Si and SiO₂, and missed our mark. Three of those, all by halogens or their atoms, had a stage for which no path to a stable product was found, and the other five were off by 0.8 eV on average (about 80%). These checks, and any counts of repeated searches, are from calculations in our DFT code, another code. The quickest 26 of 28 steps that were searched afresh in both codes had the same sort of outcome, though in one a search found only a part of the path. Their r²SCAN+rVV10 barriers and other energies differed by a mean 0.018 eV (under 2%), and by at most 0.05 eV but for two reaction energies (0.13 and 0.28 eV), whose searches probably found different products. The other 2 weren't compared. RPBE has no dispersion term, so can put a state that dispersion binds, as it does a large adsorbed molecule, far too high. The methods' agreement is therefore also counted without it."}], "members": [{"member": "0, (*Si)₂(*SiF)SiF, bond to *SiF (a dimer bond)", "note": "Its own record lists a doubt. A search for the etchant's first reaction there has a record of its own. Its molecule's second half binds only later, and may well land elsewhere.", "r²SCAN+rVV10": 0.33, "HSE06-D3(BJ)": 0.44, "rev-vdW-DF2": 0.23, "RPBE": 0.7, "ωB97M-V on a cluster": 0.69}, {"member": "1, (*Si)₂SiF₂, bond to *Si (a back bond)", "note": "Its own record lists a doubt.", "r²SCAN+rVV10": 0.64, "HSE06-D3(BJ)": 0.85, "rev-vdW-DF2": 0.52, "RPBE": 1.0, "ωB97M-V on a cluster": 1.3}, {"member": "2, (*Si)SiF₃, bond to *Si (a back bond)", "note": "No path was found. A search for the etchant's first reaction there has a record of its own. Earlier steps left its group in a pit, and the value includes the relief of any strain there."}], "agreement": {"margin": 0.03, "all methods but RPBE and ωB97M-V on a cluster": {"on_each_member's_sign": {"agree": 2, "disagree": 0}, "on_each_pair's_order": {"agree": 1, "disagree": 0}}, "all methods": {"on_each_member's_sign": {"agree": 2, "disagree": 0}, "on_each_pair's_order": {"agree": 1, "disagree": 0}}, "HSE06-D3(BJ) against r²SCAN+rVV10": {"on_each_member's_sign": {"agree": 2, "disagree": 0}, "on_each_pair's_order": {"agree": 1, "disagree": 0}, "mean_difference": 0.16, "mean_absolute_difference_as_percent_of_the_mean_size": 33.0, "mean_absolute_difference_in_changes_between_members_as_percent_of_their_mean_size": 32.3}, "rev-vdW-DF2 against r²SCAN+rVV10": {"on_each_member's_sign": {"agree": 2, "disagree": 0}, "on_each_pair's_order": {"agree": 1, "disagree": 0}, "mean_difference": -0.11, "mean_absolute_difference_as_percent_of_the_mean_size": 22.7, "mean_absolute_difference_in_changes_between_members_as_percent_of_their_mean_size": 6.5}, "RPBE against r²SCAN+rVV10": {"on_each_member's_sign": {"agree": 2, "disagree": 0}, "on_each_pair's_order": {"agree": 1, "disagree": 0}, "mean_difference": 0.365, "mean_absolute_difference_as_percent_of_the_mean_size": 75.3, "mean_absolute_difference_in_changes_between_members_as_percent_of_their_mean_size": 3.2}, "ωB97M-V on a cluster against r²SCAN+rVV10": {"on_each_member's_sign": {"agree": 2, "disagree": 0}, "on_each_pair's_order": {"agree": 1, "disagree": 0}, "mean_difference": 0.51, "mean_absolute_difference_as_percent_of_the_mean_size": 105.2, "mean_absolute_difference_in_changes_between_members_as_percent_of_their_mean_size": 96.8}}}, {"quantity": "the saddle's energy from the gas, in eV", "methods_and_checks": [{"for": ["0, (*Si)₂(*SiF)SiF, bond to *SiF (a dimer bond)", "1, (*Si)₂SiF₂, bond to *Si (a back bond)"], "about": "Plane-wave PAW DFT on slabs in VASP 6.6.1, with no zero-point terms. A learned potential proposed the structures, r²SCAN+rVV10 converged them, and any other method is a single point on those. Where 17 saddles from the same search were set against experiments, mostly for small molecules on silicon and metals, r²SCAN+rVV10's energy from the gas was off by 0.38 eV on average (70% of their mean size), and too low in 16. Against seven measured activation energies of eliminations from silanes, halodisilanes and germanes in the gas, r²SCAN+rVV10 with zero-point terms was off by 0.18 eV on average (8%), and missed our mark on the changes between like reactions (0.28 eV off, or about 100% of their mean size). On those molecules ωB97M-V (7%) and CCSD(T) (5%) met our marks. The highest step of one atom's removal didn't predict the measured activation energies of eight whole etches of Si and SiO₂, and missed our mark. Three of those, all by halogens or their atoms, had a stage for which no path to a stable product was found, and the other five were off by 0.8 eV on average (about 80%). These checks, and any counts of repeated searches, are from calculations in our DFT code, another code. The quickest 26 of 28 steps that were searched afresh in both codes had the same sort of outcome, though in one a search found only a part of the path. Their r²SCAN+rVV10 barriers and other energies differed by a mean 0.018 eV (under 2%), and by at most 0.05 eV but for two reaction energies (0.13 and 0.28 eV), whose searches probably found different products. The other 2 weren't compared. RPBE has no dispersion term, so can put a state that dispersion binds, as it does a large adsorbed molecule, far too high. The methods' agreement is therefore also counted without it. A value “on a cluster” is a hybrid's on the slab, corrected to the named method on a cluster that is cut from it, and so isn't independent of that hybrid's."}, {"for": ["2, (*Si)SiF₃, bond to *Si (a back bond)"], "about": "Plane-wave PAW DFT on slabs in VASP 6.6.1, with no zero-point terms. A learned potential proposed the structures, r²SCAN+rVV10 converged them, and any other method is a single point on those. Where 17 saddles from the same search were set against experiments, mostly for small molecules on silicon and metals, r²SCAN+rVV10's energy from the gas was off by 0.38 eV on average (70% of their mean size), and too low in 16. Against seven measured activation energies of eliminations from silanes, halodisilanes and germanes in the gas, r²SCAN+rVV10 with zero-point terms was off by 0.18 eV on average (8%), and missed our mark on the changes between like reactions (0.28 eV off, or about 100% of their mean size). On those molecules ωB97M-V (7%) and CCSD(T) (5%) met our marks. The highest step of one atom's removal didn't predict the measured activation energies of eight whole etches of Si and SiO₂, and missed our mark. Three of those, all by halogens or their atoms, had a stage for which no path to a stable product was found, and the other five were off by 0.8 eV on average (about 80%). These checks, and any counts of repeated searches, are from calculations in our DFT code, another code. The quickest 26 of 28 steps that were searched afresh in both codes had the same sort of outcome, though in one a search found only a part of the path. Their r²SCAN+rVV10 barriers and other energies differed by a mean 0.018 eV (under 2%), and by at most 0.05 eV but for two reaction energies (0.13 and 0.28 eV), whose searches probably found different products. The other 2 weren't compared. RPBE has no dispersion term, so can put a state that dispersion binds, as it does a large adsorbed molecule, far too high. The methods' agreement is therefore also counted without it."}], "members": [{"member": "0, (*Si)₂(*SiF)SiF, bond to *SiF (a dimer bond)", "note": "Its own record lists a doubt. A search for the etchant's first reaction there has a record of its own. Its molecule's second half binds only later, and may well land elsewhere.", "r²SCAN+rVV10": 0.08, "HSE06-D3(BJ)": 0.18, "rev-vdW-DF2": 0.02, "RPBE": 0.7, "ωB97M-V on a cluster": 0.46}, {"member": "1, (*Si)₂SiF₂, bond to *Si (a back bond)", "note": "Its own record lists a doubt.", "r²SCAN+rVV10": 0.37, "HSE06-D3(BJ)": 0.57, "rev-vdW-DF2": 0.28, "RPBE": 1.0, "ωB97M-V on a cluster": 1.04}, {"member": "2, (*Si)SiF₃, bond to *Si (a back bond)", "note": "No path was found. A search for the etchant's first reaction there has a record of its own. Earlier steps left its group in a pit, and the value includes the relief of any strain there."}], "agreement": {"margin": 0.03, "all methods but RPBE and ωB97M-V on a cluster": {"on_each_member's_sign": {"agree": 1, "disagree": 0, "too_close_to_tell": 1}, "on_each_pair's_order": {"agree": 1, "disagree": 0}}, "all methods": {"on_each_member's_sign": {"agree": 1, "disagree": 0, "too_close_to_tell": 1}, "on_each_pair's_order": {"agree": 1, "disagree": 0}}, "HSE06-D3(BJ) against r²SCAN+rVV10": {"on_each_member's_sign": {"agree": 2, "disagree": 0}, "on_each_pair's_order": {"agree": 1, "disagree": 0}, "mean_difference": 0.15, "mean_absolute_difference_as_percent_of_the_mean_size": 66.7, "mean_absolute_difference_in_changes_between_members_as_percent_of_their_mean_size": 34.5}, "rev-vdW-DF2 against r²SCAN+rVV10": {"on_each_member's_sign": {"agree": 1, "disagree": 0, "too_close_to_tell": 1}, "on_each_pair's_order": {"agree": 1, "disagree": 0}, "mean_difference": -0.075, "mean_absolute_difference_as_percent_of_the_mean_size": 33.3, "mean_absolute_difference_in_changes_between_members_as_percent_of_their_mean_size": 10.3}, "RPBE against r²SCAN+rVV10": {"on_each_member's_sign": {"agree": 2, "disagree": 0}, "on_each_pair's_order": {"agree": 1, "disagree": 0}, "mean_difference": 0.625, "mean_absolute_difference_as_percent_of_the_mean_size": 277.8, "mean_absolute_difference_in_changes_between_members_as_percent_of_their_mean_size": 3.4}, "ωB97M-V on a cluster against r²SCAN+rVV10": {"on_each_member's_sign": {"agree": 2, "disagree": 0}, "on_each_pair's_order": {"agree": 1, "disagree": 0}, "mean_difference": 0.525, "mean_absolute_difference_as_percent_of_the_mean_size": 233.3, "mean_absolute_difference_in_changes_between_members_as_percent_of_their_mean_size": 100.0}}}, {"quantity": "the adsorption energy, in eV", "methods_and_checks": [{"for": ["0, (*Si)₂(*SiF)SiF, bond to *SiF (a dimer bond)", "1, (*Si)₂SiF₂, bond to *Si (a back bond)"], "about": "Plane-wave PAW DFT on slabs in VASP 6.6.1, with no zero-point terms. A learned potential proposed the structures, r²SCAN+rVV10 converged them, and any other method is a single point on those. Where 17 saddles from the same search were set against experiments, mostly for small molecules on silicon and metals, r²SCAN+rVV10's energy from the gas was off by 0.38 eV on average (70% of their mean size), and too low in 16. Against seven measured activation energies of eliminations from silanes, halodisilanes and germanes in the gas, r²SCAN+rVV10 with zero-point terms was off by 0.18 eV on average (8%), and missed our mark on the changes between like reactions (0.28 eV off, or about 100% of their mean size). On those molecules ωB97M-V (7%) and CCSD(T) (5%) met our marks. The highest step of one atom's removal didn't predict the measured activation energies of eight whole etches of Si and SiO₂, and missed our mark. Three of those, all by halogens or their atoms, had a stage for which no path to a stable product was found, and the other five were off by 0.8 eV on average (about 80%). These checks, and any counts of repeated searches, are from calculations in our DFT code, another code. The quickest 26 of 28 steps that were searched afresh in both codes had the same sort of outcome, though in one a search found only a part of the path. Their r²SCAN+rVV10 barriers and other energies differed by a mean 0.018 eV (under 2%), and by at most 0.05 eV but for two reaction energies (0.13 and 0.28 eV), whose searches probably found different products. The other 2 weren't compared. RPBE has no dispersion term, so can put a state that dispersion binds, as it does a large adsorbed molecule, far too high. The methods' agreement is therefore also counted without it. A value “on a cluster” is a hybrid's on the slab, corrected to the named method on a cluster that is cut from it, and so isn't independent of that hybrid's."}, {"for": ["2, (*Si)SiF₃, bond to *Si (a back bond)"], "about": "Plane-wave PAW DFT on slabs in VASP 6.6.1, with no zero-point terms. A learned potential proposed the structures, r²SCAN+rVV10 converged them, and any other method is a single point on those. Where 17 saddles from the same search were set against experiments, mostly for small molecules on silicon and metals, r²SCAN+rVV10's energy from the gas was off by 0.38 eV on average (70% of their mean size), and too low in 16. Against seven measured activation energies of eliminations from silanes, halodisilanes and germanes in the gas, r²SCAN+rVV10 with zero-point terms was off by 0.18 eV on average (8%), and missed our mark on the changes between like reactions (0.28 eV off, or about 100% of their mean size). On those molecules ωB97M-V (7%) and CCSD(T) (5%) met our marks. The highest step of one atom's removal didn't predict the measured activation energies of eight whole etches of Si and SiO₂, and missed our mark. Three of those, all by halogens or their atoms, had a stage for which no path to a stable product was found, and the other five were off by 0.8 eV on average (about 80%). These checks, and any counts of repeated searches, are from calculations in our DFT code, another code. The quickest 26 of 28 steps that were searched afresh in both codes had the same sort of outcome, though in one a search found only a part of the path. Their r²SCAN+rVV10 barriers and other energies differed by a mean 0.018 eV (under 2%), and by at most 0.05 eV but for two reaction energies (0.13 and 0.28 eV), whose searches probably found different products. The other 2 weren't compared. RPBE has no dispersion term, so can put a state that dispersion binds, as it does a large adsorbed molecule, far too high. The methods' agreement is therefore also counted without it."}], "members": [{"member": "0, (*Si)₂(*SiF)SiF, bond to *SiF (a dimer bond)", "note": "Its own record lists a doubt. A search for the etchant's first reaction there has a record of its own.", "r²SCAN+rVV10": -0.25, "HSE06-D3(BJ)": -0.25, "rev-vdW-DF2": -0.21, "RPBE": 0.18, "ωB97M-V on a cluster": -0.23}, {"member": "1, (*Si)₂SiF₂, bond to *Si (a back bond)", "note": "Its own record lists a doubt.", "r²SCAN+rVV10": -0.27, "HSE06-D3(BJ)": -0.28, "rev-vdW-DF2": -0.24, "RPBE": 0.19, "ωB97M-V on a cluster": -0.26}, {"member": "2, (*Si)SiF₃, bond to *Si (a back bond)", "note": "Its own record lists a doubt. A search for the etchant's first reaction there has a record of its own. Earlier steps left its group in a pit, and the value includes the relief of any strain there.", "r²SCAN+rVV10": -0.26, "HSE06-D3(BJ)": -0.27, "rev-vdW-DF2": -0.24, "RPBE": 0.19}], "agreement": {"margin": 0.03, "all methods but RPBE and ωB97M-V on a cluster": {"on_each_member's_sign": {"agree": 3, "disagree": 0}, "on_each_pair's_order": {"agree": 0, "disagree": 0, "too_close_to_tell": 3}}, "all methods": {"on_each_member's_sign": {"agree": 0, "disagree": 3}, "on_each_pair's_order": {"agree": 0, "disagree": 0, "too_close_to_tell": 3}}, "HSE06-D3(BJ) against r²SCAN+rVV10": {"on_each_member's_sign": {"agree": 3, "disagree": 0}, "on_each_pair's_order": {"agree": 0, "disagree": 0, "too_close_to_tell": 3}, "mean_difference": -0.00667, "mean_absolute_difference_as_percent_of_the_mean_size": 2.6, "mean_absolute_difference_in_changes_between_members_as_percent_of_their_mean_size": null}, "rev-vdW-DF2 against r²SCAN+rVV10": {"on_each_member's_sign": {"agree": 3, "disagree": 0}, "on_each_pair's_order": {"agree": 0, "disagree": 0, "too_close_to_tell": 3}, "mean_difference": 0.03, "mean_absolute_difference_as_percent_of_the_mean_size": 11.5, "mean_absolute_difference_in_changes_between_members_as_percent_of_their_mean_size": null}, "RPBE against r²SCAN+rVV10": {"on_each_member's_sign": {"agree": 0, "disagree": 3}, "on_each_pair's_order": {"agree": 0, "disagree": 0, "too_close_to_tell": 3}, "mean_difference": 0.447, "mean_absolute_difference_as_percent_of_the_mean_size": 171.8, "mean_absolute_difference_in_changes_between_members_as_percent_of_their_mean_size": null}, "ωB97M-V on a cluster against r²SCAN+rVV10": {"on_each_member's_sign": {"agree": 2, "disagree": 0}, "on_each_pair's_order": {"agree": 0, "disagree": 0, "too_close_to_tell": 1}, "mean_difference": 0.015, "mean_absolute_difference_as_percent_of_the_mean_size": 5.8, "mean_absolute_difference_in_changes_between_members_as_percent_of_their_mean_size": null}}}, {"quantity": "the reaction energy, in eV", "methods_and_checks": [{"for": ["0, (*Si)₂(*SiF)SiF, bond to *SiF (a dimer bond)", "1, (*Si)₂SiF₂, bond to *Si (a back bond)"], "about": "Plane-wave PAW DFT on slabs in VASP 6.6.1, with no zero-point terms. A learned potential proposed the structures, r²SCAN+rVV10 converged them, and any other method is a single point on those. Where 17 saddles from the same search were set against experiments, mostly for small molecules on silicon and metals, r²SCAN+rVV10's energy from the gas was off by 0.38 eV on average (70% of their mean size), and too low in 16. Against seven measured activation energies of eliminations from silanes, halodisilanes and germanes in the gas, r²SCAN+rVV10 with zero-point terms was off by 0.18 eV on average (8%), and missed our mark on the changes between like reactions (0.28 eV off, or about 100% of their mean size). On those molecules ωB97M-V (7%) and CCSD(T) (5%) met our marks. The highest step of one atom's removal didn't predict the measured activation energies of eight whole etches of Si and SiO₂, and missed our mark. Three of those, all by halogens or their atoms, had a stage for which no path to a stable product was found, and the other five were off by 0.8 eV on average (about 80%). These checks, and any counts of repeated searches, are from calculations in our DFT code, another code. The quickest 26 of 28 steps that were searched afresh in both codes had the same sort of outcome, though in one a search found only a part of the path. Their r²SCAN+rVV10 barriers and other energies differed by a mean 0.018 eV (under 2%), and by at most 0.05 eV but for two reaction energies (0.13 and 0.28 eV), whose searches probably found different products. The other 2 weren't compared. RPBE has no dispersion term, so can put a state that dispersion binds, as it does a large adsorbed molecule, far too high. The methods' agreement is therefore also counted without it. A value “on a cluster” is a hybrid's on the slab, corrected to the named method on a cluster that is cut from it, and so isn't independent of that hybrid's."}, {"for": ["2, (*Si)SiF₃, bond to *Si (a back bond)"], "about": "Plane-wave PAW DFT on slabs in VASP 6.6.1, with no zero-point terms. A learned potential proposed the structures, r²SCAN+rVV10 converged them, and any other method is a single point on those. Where 17 saddles from the same search were set against experiments, mostly for small molecules on silicon and metals, r²SCAN+rVV10's energy from the gas was off by 0.38 eV on average (70% of their mean size), and too low in 16. Against seven measured activation energies of eliminations from silanes, halodisilanes and germanes in the gas, r²SCAN+rVV10 with zero-point terms was off by 0.18 eV on average (8%), and missed our mark on the changes between like reactions (0.28 eV off, or about 100% of their mean size). On those molecules ωB97M-V (7%) and CCSD(T) (5%) met our marks. The highest step of one atom's removal didn't predict the measured activation energies of eight whole etches of Si and SiO₂, and missed our mark. Three of those, all by halogens or their atoms, had a stage for which no path to a stable product was found, and the other five were off by 0.8 eV on average (about 80%). These checks, and any counts of repeated searches, are from calculations in our DFT code, another code. The quickest 26 of 28 steps that were searched afresh in both codes had the same sort of outcome, though in one a search found only a part of the path. Their r²SCAN+rVV10 barriers and other energies differed by a mean 0.018 eV (under 2%), and by at most 0.05 eV but for two reaction energies (0.13 and 0.28 eV), whose searches probably found different products. The other 2 weren't compared. RPBE has no dispersion term, so can put a state that dispersion binds, as it does a large adsorbed molecule, far too high. The methods' agreement is therefore also counted without it."}], "members": [{"member": "0, (*Si)₂(*SiF)SiF, bond to *SiF (a dimer bond)", "note": "Its own record lists a doubt. A search for the etchant's first reaction there has a record of its own. It's to the lowest product found. The path's own is -2.85 eV in r²SCAN+rVV10.", "r²SCAN+rVV10": -3.02, "HSE06-D3(BJ)": -2.93, "rev-vdW-DF2": -2.7, "RPBE": -1.66}, {"member": "1, (*Si)₂SiF₂, bond to *Si (a back bond)", "note": "Its own record lists a doubt. It's to the lowest product found. The path's own is -1.43 eV in r²SCAN+rVV10. ", "r²SCAN+rVV10": -1.82, "HSE06-D3(BJ)": -1.77, "rev-vdW-DF2": -1.57, "RPBE": -0.46}, {"member": "2, (*Si)SiF₃, bond to *Si (a back bond)", "note": "Its own record lists a doubt. A search for the etchant's first reaction there has a record of its own. Earlier steps left its group in a pit, and the value includes the relief of any strain there.", "r²SCAN+rVV10": -2.28, "HSE06-D3(BJ)": -2.28, "rev-vdW-DF2": -2.14, "RPBE": -2.46}], "agreement": {"margin": 0.03, "all methods but RPBE": {"on_each_member's_sign": {"agree": 3, "disagree": 0}, "on_each_pair's_order": {"agree": 3, "disagree": 0}}, "all methods": {"on_each_member's_sign": {"agree": 3, "disagree": 0}, "on_each_pair's_order": {"agree": 2, "disagree": 1}}, "HSE06-D3(BJ) against r²SCAN+rVV10": {"on_each_member's_sign": {"agree": 3, "disagree": 0}, "on_each_pair's_order": {"agree": 3, "disagree": 0}, "mean_difference": 0.0467, "mean_absolute_difference_as_percent_of_the_mean_size": 2.0, "mean_absolute_difference_in_changes_between_members_as_percent_of_their_mean_size": 7.5}, "rev-vdW-DF2 against r²SCAN+rVV10": {"on_each_member's_sign": {"agree": 3, "disagree": 0}, "on_each_pair's_order": {"agree": 3, "disagree": 0}, "mean_difference": 0.237, "mean_absolute_difference_as_percent_of_the_mean_size": 10.0, "mean_absolute_difference_in_changes_between_members_as_percent_of_their_mean_size": 15.0}, "RPBE against r²SCAN+rVV10": {"on_each_member's_sign": {"agree": 3, "disagree": 0}, "on_each_pair's_order": {"agree": 2, "disagree": 1}, "mean_difference": 0.847, "mean_absolute_difference_as_percent_of_the_mean_size": 40.7, "mean_absolute_difference_in_changes_between_members_as_percent_of_their_mean_size": 128.3}}}]}